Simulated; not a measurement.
{"formula": "V15Mn", "space_group": "Cmmm", "property": "relaxed structure and formation energy", "method": {"name": "r²SCAN", "program": "dft", "known_error": "On magnetic metals in our tests, it missed measured formation enthalpies by 0.08 eV per atom and volumes by 2% on average. Its competing phases and elements may have used any of our builds. Put on one zero, their energies agreed within 0.13 meV per atom in nine of ten, but about one magnetic run in fifty ended in another state."}, "notes": ["A learned potential took the relaxation's first steps, and DFT finished it. No distortion of lower symmetry was looked for, except any that an order of spins or orbitals brings, so the crystal may be unstable against one.", "The hull is built from a list of measured and predicted phases of these elements, in the same method. Most of those were relaxed by a learned potential and then loosely by DFT, which in a few left the potential's cell as it was.", "In our tests the cohesive energies of 22 transition metals missed by 0.4 eV per atom on average, and a compound carries its elements' errors in proportion.", "The states at the Fermi level are averaged over about 0.1 eV.", "A label such as V1 counts that element's sites, in the structure's order.", "The formation energy is relative to bcc V and antiferromagnetic δ-Mn (lower in r²SCAN than its usual form).", "Our list of phases has no other structure of this formula, so none was compared.", "r²SCAN can give a metal moments that are too large, or that the real one lacks, and can choose the wrong order."], "caution": "Some of these results are doubtful; see the notes after them.", "structure": {"cell": {"a": 5.958, "b": 8.426, "c": 8.391}, "sites": [["V", "2a", 0, 0, 0], ["V", "2b", 0.5, 0, 0], ["V", "2c", 0.5, 0, 0.5], ["V", "4e", 0.25, 0.25, 0], ["V", "4f", 0.25, 0.25, 0.5], ["V", "8n", 0, 0.2516, 0.249], ["V", "8o", 0.2478, 0, 0.2531], ["Mn", "2d", 0, 0, 0.5]], "relaxed_in": "r²SCAN", "before_relaxation": {"source": "a guess, made by putting other elements into another crystal's structure, and relaxing or resizing it with learned potentials", "space_group": "Cmmm", "cell": {"a": 5.935, "b": 8.367, "c": 8.396}, "sites": [["V", "2a", 0, 0, 0], ["V", "2b", 0.5, 0, 0], ["V", "2c", 0.5, 0, 0.5], ["V", "4e", 0.25, 0.25, 0], ["V", "4f", 0.25, 0.25, 0.5], ["V", "8n", 0, 0.2528, 0.2486], ["V", "8o", 0.244, 0, 0.2586], ["Mn", "2d", 0, 0, 0.5]]}}, "values": {"formation_energy_eV_per_atom": -0.019, "energy_above_hull_meV_per_atom": 9, "cohesive_energy_eV_per_atom": 4.6, "band_gap_eV": 0.0, "states_at_fermi_level_per_eV_per_atom": 1.34, "unenhanced_sommerfeld_coefficient_mJ_per_K2_per_mol_of_atoms": 3.15, "density_g_per_cm3": 6.46, "volume_Å3_per_atom": 13.16, "magnetic_order": "ferrimagnetic", "kind_of_order_is_decided_in_this_method": false, "net_moment_μB_per_formula_unit": 1.35, "dimensions_of_bonding": 3, "is_polar": false, "nearest_neighbours_Å": {"V–Mn": 2.54, "V–V": 2.56}, "neighbours": {"V1, V2 and V4": "14 V (8 at 2.57 to 2.60 and 6 at 2.96 to 2.99 Å)", "V3": "12 V (4 at 2.56, 4 at 2.58 and 4 at 2.97 Å) and 2 Mn at 2.98 Å", "V5": "12 V (6 at 2.58, 4 at 2.95 and 2 at 2.98 Å) and 2 Mn at 2.58 Å", "V6": "13 V (8 at 2.57 to 2.58 and 5 at 2.96 to 2.98 Å) and 1 Mn at 2.99 Å", "V7": "1 Mn at 2.54 Å and 13 V (7 at 2.56 to 2.60 and 6 at 2.95 to 3.00 Å)", "Mn": "14 V (8 at 2.54 to 2.58 and 6 at 2.98 to 2.99 Å)"}, "lowest_mixture_of_other_formulas": [{"formula": "V", "share_of_atoms": 0.875}, {"formula": "VMn", "space_group": "Pm-3m", "share_of_atoms": 0.125, "formation_energy_eV_per_atom": -0.224, "structure_is_from": "the Materials Project"}], "energy_above_that_mixture_meV_per_atom": 9}, "notes_on_the_results": {"notes": ["The relaxed crystal is itself among the listed phases, one built by analogy with a form of VMnFe₁₄.", "The magnetic order is undecided, since the lowest states are too close to rank with confidence."]}, "run_times": {"relaxation_and_ground_state": ["The learned potential PET-OMat, first guess at the structure, which DFT may not use (16 atoms): 11 s on 4 vCPUs (AMD EPYC).", "r²SCAN single point (16 atoms, 48 k-points, spin-polarised): 2.3 min on 4 vCPUs (AMD EPYC).", "r²SCAN single point (16 atoms, 240 k-points, spin-polarised, light settings): 5.5 min on 16 vCPUs (AMD EPYC).", "r²SCAN relaxation, 7 runs: from 16 s (16 atoms, 245 k-points, 5 steps) to 4.9 min (32 atoms, 120 k-points, spin-polarised, 6 steps) on 16 vCPUs (AMD EPYC), summing to 13 min.", "r²SCAN single point (16 atoms, 240 k-points, light settings): 23 s on 4 vCPUs (AMD EPYC).", "r²SCAN single point, 24 runs: from 14 s (16 atoms, 240 k-points, spin-polarised, light settings) to 2.6 min (32 atoms, 504 k-points, spin-polarised) on 16 vCPUs (AMD EPYC), summing to 12 min.", "r²SCAN single point with band energies (16 atoms, 968 k-points, bands at 202 k-points, spin-polarised): 66 s on 16 vCPUs (AMD EPYC).", "Together these used 8.6 vCPU-hours."]}}